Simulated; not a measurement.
{"formula": "RbC3O3N7", "space_group": "Pca2_1", "property": "electric field gradients and quadrupole couplings", "method": {"name": "r²SCAN", "program": "dft", "known_error": "In our tests on 74 crystals, 83 quadrupole couplings of various elements lay typically 10% from the measured ones, and within 25% four times in five, though small ones can be far off."}, "notes": ["The gradients are for atoms at rest. Vzz is the tensor's principal value of largest size. A coupling is the size of eQVzz/h, for the isotope's tabulated quadrupole moment Q (Stone, IAEA, INDC(NDS)-0833, 2021). A site's number counts its element's sites in the structure's order.", "The remaining notes are on the crystal's structure and ground state.", "The gap in r²SCAN is typically 20 to 30% too narrow, by our tests."], "caution": "Some of these results are doubtful; see the notes after them.", "structure": {"cell": {"a": 10.281, "b": 10.024, "c": 7.4}, "sites": [["Rb", "4a", 0.088, 0.1255, 0], ["C", "4a", 0.0268, 0.6152, 0], ["C", "4a", 0.1501, 0.6345, 0.9158], ["C", "4a", 0.2082, 0.7505, 0.8322], ["O", "4a", 0.1165, 0.2366, 0.3785], ["O", "4a", 0.1342, 0.4397, 0.0336], ["O", "4a", 0.1383, 0.2896, 0.6609], ["N", "4a", 0.0191, 0.4976, 0.0724], ["N", "4a", 0.0839, 0.2964, 0.5148], ["N", "4a", 0.1428, 0.8563, 0.7688], ["N", "4a", 0.1494, 0.8843, 0.2372], ["N", "4a", 0.1629, 0.7655, 0.3142], ["N", "4a", 0.2154, 0.5235, 0.9396], ["N", "4a", 0.2348, 0.9386, 0.7098]], "relaxed_in": "r²SCAN", "starting_structure": "a measured one from the Crystallography Open Database"}, "values": {"sites": {"Rb": {"Vzz_1e21_V_per_m2": 2.7, "asymmetry": 0.44, "isotope": "87Rb", "quadrupole_coupling_size_MHz": 8.72, "highest_NQR_line_MHz": 4.5}, "C1": {"Vzz_1e21_V_per_m2": 1.53, "asymmetry": 0.74}, "C2": {"Vzz_1e21_V_per_m2": 1.75, "asymmetry": 0.88}, "C3": {"Vzz_1e21_V_per_m2": 0.45, "asymmetry": 0.26}, "O1": {"Vzz_1e21_V_per_m2": -22.4, "asymmetry": 0.6, "isotope": "17O", "quadrupole_coupling_size_MHz": 13.9, "highest_NQR_line_MHz": 3.92}, "O2": {"Vzz_1e21_V_per_m2": 19.6, "asymmetry": 0.41, "isotope": "17O", "quadrupole_coupling_size_MHz": 12.1, "highest_NQR_line_MHz": 3.52}, "O3": {"Vzz_1e21_V_per_m2": -22.7, "asymmetry": 0.6, "isotope": "17O", "quadrupole_coupling_size_MHz": 14.1, "highest_NQR_line_MHz": 3.97}, "N1": {"Vzz_1e21_V_per_m2": -11.0, "asymmetry": 0.65, "Vzz_axis": "at 29° to its shortest bond (to C)", "isotope": "14N", "quadrupole_coupling_size_MHz": 5.44, "highest_NQR_line_MHz": 4.96}, "N2": {"Vzz_1e21_V_per_m2": -1.26, "asymmetry": 0.66, "Vzz_axis": "at 62° to its shortest bond (to O)", "isotope": "14N", "quadrupole_coupling_size_MHz": 0.624, "highest_NQR_line_MHz": 0.571}, "N3": {"Vzz_1e21_V_per_m2": -8.68, "asymmetry": 0.3, "Vzz_axis": "at 63° to its shortest bond (to N)", "isotope": "14N", "quadrupole_coupling_size_MHz": 4.29, "highest_NQR_line_MHz": 3.54}, "N4": {"Vzz_1e21_V_per_m2": -8.82, "asymmetry": 0.48, "Vzz_axis": "at 54° to its shortest bond (to N)", "isotope": "14N", "quadrupole_coupling_size_MHz": 4.36, "highest_NQR_line_MHz": 3.79}, "N5": {"Vzz_1e21_V_per_m2": -8.7, "asymmetry": 0.3, "Vzz_axis": "at 62° to its shortest bond (to N)", "isotope": "14N", "quadrupole_coupling_size_MHz": 4.3, "highest_NQR_line_MHz": 3.55}, "N6": {"Vzz_1e21_V_per_m2": -10.6, "asymmetry": 0.94, "Vzz_axis": "at 29° to its shortest bond (to C)", "isotope": "14N", "quadrupole_coupling_size_MHz": 5.25, "highest_NQR_line_MHz": 5.17}, "N7": {"Vzz_1e21_V_per_m2": -8.84, "asymmetry": 0.51, "Vzz_axis": "at 54° to its shortest bond (to N)", "isotope": "14N", "quadrupole_coupling_size_MHz": 4.37, "highest_NQR_line_MHz": 3.83}}}, "ground_state": {"method": "r²SCAN", "program": "dft", "energy_above_hull_meV_per_atom": 703, "magnetic_order": "none"}, "notes_on_the_results": {"notes": ["By Löwdin's projections, N1's p orbital along the axis of Vzz holds 1.51 electrons, and the two across it 1.01 each on average; N6's p orbital along the axis of Vzz holds 1.51 electrons, and the two across it 1.02 each on average; N7's p orbital along the axis of Vzz holds 1.49 electrons, and the two across it 1.08 each on average. These counts move charge from anions to cations, so they compare only between sites with like neighbours, and to about 0.03 electron. In our tests such counts followed large changes of a gradient, but not always those of about 10%.", "Where the asymmetry is near 1, Vzz's sign and axis say little."]}, "run_times": {"this_property": ["r²SCAN single point with electric field gradients (56 atoms, 54 k-points): 39 s on 16 vCPUs (AMD EPYC).", "r²SCAN single point (56 atoms, 54 k-points): 65 s on 16 vCPUs (AMD EPYC).", "Together these used 28 vCPU-minutes."]}}